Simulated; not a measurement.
{"formula": "Zr3O3N2", "space_group": "Cmcm", "property": "refractive index and optical absorption", "method": {"name": "r²SCAN by independent particles, moved to HSE06's gap, without excitons, local fields, phonons or spin–orbit coupling", "program": "dft", "known_error": "In our tests on 54 crystals with direct gaps over 1.2 eV, it missed the refractive index measured below the gap by 3% on average, while Abbe numbers were about a quarter too high, and absorption near the edge was often only half the measured."}, "notes": ["The remaining notes are on the crystal's structure and ground state.", "The gap in r²SCAN is typically 20 to 30% too narrow, by our tests."], "structure": {"cell": {"a": 4.048, "b": 10.643, "c": 10.646}, "sites": [["Zr", "4c", 0, 0.1909, 0.25], ["Zr", "8f", 0, 0.1434, 0.5577], ["O", "4c", 0, 0.753, 0.25], ["O", "8f", 0, 0.0436, 0.1156], ["N", "8f", 0, 0.2987, 0.0789]], "relaxed_in": "r²SCAN", "starting_structure": "a calculated one from the Materials Project"}, "values": {"refractive_index_at_long_wavelengths": 2.25, "electronic_permittivity": 5.05, "refractive_index_at_589_nm": 2.32, "refractive_index_at_589_nm_by_polarisation": {"along a": 2.43, "along b": 2.24, "along c": 2.29}, "birefringence_at_long_wavelengths": 0.154, "birefringence_at_589_nm": 0.189, "abbe_number": 23, "onset_of_direct_absorption_at_1_per_μm_eV": 4.22, "onset_above_band_gap_eV": 0.14, "onset_of_direct_absorption_at_10_per_μm_eV": 4.4, "direct_absorption_at_589_nm_per_μm": 0, "efficiency_of_an_ideal_solar_cell_0.5_μm_thick_by_direct_absorption_percent": 0.0}, "ground_state": {"method": "r²SCAN", "program": "dft", "energy_above_hull_meV_per_atom": 7, "magnetic_order": "none"}, "notes_on_the_results": {"notes": ["Every transition is moved up by 0.81 eV, which makes the least direct gap 4.21 eV, as in HSE06. The band gap in HSE06 is 4.08 eV, and without phonons nothing is absorbed between the two.", "The transition across r²SCAN's least direct gap, at Γ, is allowed: its Kane energy 2|p|²/m is 1.68 eV, as a mean over polarisations (5.0 along a, 0.00 along b and 0.00 along c).", "Some polarisation reaches 1 per μm at 4.21 eV, and at 4.52 eV all of them do, a spread of 0.32 eV. By axis, it is first reached at 4.21 eV along a, 4.52 eV along b and 4.27 eV along c.", "Up to 11 eV, the mean ε₂, smoothed, has peaks of 6.5 at 6.0 eV, 7.0 at 6.9 eV and 6.8 at 9.6 eV.", "The onsets share the error of HSE06's gap. In our tests on crystals other than halides to which it gave 4 to 6 eV, HSE06 missed 14 measured band gaps by 0.4 eV on average, nearly always too narrow, and 28 edges of absorption by as much, either way."]}, "run_times": {"this_property": ["HSE06 single point with band energies (16 atoms, 24 k-points, bands at 2 k-points): 19 s on 16 vCPUs (AMD EPYC).", "r²SCAN single point with independent-particle optics, 2 runs (16 atoms, 80 k-points): 11 s (1 k-point for the optics, 56 empty bands) and 3.4 min (80 empty bands) on 4 vCPUs (AMD EPYC).", "Together these used 19 vCPU-minutes."]}}